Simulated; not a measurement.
{"material": "amorphous SiO₂/largely crystalline HfO₂ with an oxide layer of 75% Sr and 25% La", "family": "dipole layers between amorphous silica and largely crystalline hafnia", "design": {"dopant": "La", "codopant": "Sr", "share": 75}, "added_cations_1e14_per_cm2": {"La": 1.81, "Sr": 5.44}, "method": "Learned potentials made this structure. NEP89 quenched the two films, and PET-MAD relaxed them, and then, with every mass set to 25 u, melted the middle of the stack at 5000 K, held it at 3200 K for 4.5 ps, cooled it to 1400 K in 9 ps and then to 100 K, and relaxed it. r²SCAN at 500 eV (PAW, Γ point, dipole correction) then relaxed it for up to 12 steps, towards 0.12 eV/Å. Atoms tagged 0 stayed where the potentials put them, and those tagged 2 moved as one body. The undoped stacks' and crystalline oxides' values were calculated beforehand in the DFT code, with the same PAW files. A threshold shift is the vacuum step of a blank, which is the same stack with a layer of HfO₂, less this stack's.", "check_against_measurements": "This method missed its check: for six elements, differences between mean shifts were 0.32 V off, where 0.25 was allowed and predicting no change gives 0.44. That supports a large change's direction, and not its size. The other quantities are unchecked. Measured with Sr alone, in other stacks: the most negative of five caps of unknown dose (Kirsch et al., Applied Physics Letters, 2008), whose shifts were 0.25 to 0.6 V in size (Sivasubramani et al., VLSI Symposium 2007).", "limits": "There is no silicon channel, gate metal or fixed charge, and the layer was put at the interface by hand. The potentials have no explicit long-range electrostatics. PET-MAD's energies favour large dipoles more than r²SCAN's do, so it probably exaggerates differences between layers. The slab's free faces can set its gap. The melt's height is fixed by an assumed volume for each oxide, which the added thickness mostly repeats.", "note": "This is one small glass. Its step scatters from glass to glass by 0.6 to 1.2 V, depending on the layer, so only the mean of many is a prediction. A state's shares are as the DFT code divides it among the atoms, and another division would give other shares.", "zero_of_the_shifts": "The blank only adds HfO₂ to HfO₂, which should shift nothing, yet its vacuum step lies 0.26 ± 0.05 V from that of the stack with no layer, for an unknown cause. So the zero of these shifts is unsure by about that much, and those from the blank were mostly more negative than the measured ones.", "threshold_shift_of_all_cells_V": {"mean": -1.017, "standard_error": 0.077, "cells": 128, "mean_from_the_stack_with_no_layer": -0.752}, "r2SCAN": {"vacuum_step_hafnia_less_silica_eV": -0.409, "slab_gap_eV": 4.06, "highest_filled_state_shares": {"O": 0.94, "Si": 0.0, "Hf": 0.03, "Sr": 0.02, "La": 0.01}, "lowest_empty_state_shares": {"O": 0.66, "Si": 0.14, "Hf": 0.02, "Sr": 0.13, "La": 0.05}, "threshold_shift_V": -1.536, "largest_force_left_eV_per_angstrom": 0.079, "dopants": {"La": {"effective_coordination_number": 5.2, "oxygen_bond_angstrom": 2.431, "share_of_its_oxygens_on_Si": 0.3, "share_of_its_oxygens_on_Hf": 0.7}, "Sr": {"effective_coordination_number": 5.05, "oxygen_bond_angstrom": 2.558, "share_of_its_oxygens_on_Si": 0.71, "share_of_its_oxygens_on_Hf": 0.33}}, "Si_O_Si_bridges": 42, "oxygens_on_one_Si": 12, "O_O_bonds": 0}, "structure_from_the_learned_potentials": {"cell_angstrom": [10.5, 10.5, 29.0], "elements": "O O O O O Si Si O Si Si Si Si O O O O O O Si O O O Si O Si Si O Si Si O O O O O O Si O O O O Si O O O O Si Si Si O O O Si Si Si O O O O O O O Si O O O Si O O Si Si O O Hf Hf O Hf Hf O Hf O O O O O Hf O O O O Hf O O Hf Hf Hf Hf Hf O Hf O O Hf Hf O O O O O O O O Hf O O Hf O Hf O O O O O Hf O O Hf O O O O O Hf O O O O Hf O Hf O O O Hf O O O Sr La O Sr Sr O Sr Sr O O O O La Sr O", "tags": "11100010101011010011110001001100010111001110101101010011110111000111000021212112221112111112212111112221211122222222222121111112212221112112122211111111111111111", "positions_angstrom": [[7.449, 0.628, 9.732], [0.977, 7.943, 9.347], [9.236, 8.625, 13.694], [3.056, 2.138, 5.147], [9.836, 2.84, 7.44], [6.588, 8.017, 8.397], [8.582, 7.171, 13.432], [6.633, 6.939, 7.193], [2.58, 8.203, 9.108], [5.746, 5.693, 6.705], [4.583, 2.289, 10.928], [9.728, 3.36, 5.886], [9.463, 9.626, 10.37], [1.821, 3.55, 10.7], [7.892, 8.933, 8.242], [1.452, 4.561, 12.959], [4.562, 0.267, 6.315], [6.863, 2.815, 7.38], [6.515, 8.001, 11.478], [9.547, 3.814, 11.876], [7.015, 3.901, 12.456], [6.317, 7.48, 9.924], [1.737, 2.535, 5.981], [1.404, 1.349, 7.057], [3.181, 6.99, 6.56], [10.466, 6.609, 9.514], [0.522, 5.616, 8.389], [4.098, 9.515, 7.181], [7.063, 0.589, 11.298], [2.675, 7.806, 13.183], [2.936, 9.624, 8.333], [5.341, 8.984, 8.07], [10.031, 4.957, 6.011], [1.484, 1.06, 11.974], [1.696, 6.51, 6.159], [1.766, 1.885, 10.63], [3.174, 8.237, 10.619], [3.371, 5.747, 11.521], [3.284, 7.019, 8.195], [5.412, 4.876, 8.066], [2.673, 4.338, 11.834], [0.648, 1.603, 9.515], [5.588, 1.247, 11.618], [1.871, 3.975, 6.749], [7.766, 7.095, 11.984], [6.883, 3.196, 5.785], [0.02, 5.079, 12.254], [3.798, 2.968, 16.808], [3.531, 8.483, 6.058], [2.994, 3.341, 15.488], [0.426, 2.668, 5.025], [3.551, 7.339, 11.954], [5.512, 3.273, 8.18], [0.095, 1.511, 8.013], [8.91, 6.608, 9.454], [6.837, 9.548, 11.769], [0.426, 6.057, 11.029], [9.763, 5.989, 13.366], [6.562, 4.777, 5.656], [3.341, 1.571, 10.187], [3.912, 3.254, 12.117], [8.644, 10.092, 9.112], [9.449, 0.382, 7.915], [4.343, 6.039, 5.98], [8.344, 2.953, 5.178], [8.306, 3.038, 12.748], [5.488, 3.074, 9.79], [5.154, 7.554, 12.226], [0.892, 5.282, 6.851], [4.426, 1.811, 5.938], [4.299, 2.592, 7.361], [5.72, 2.302, 5.09], [7.409, 1.819, 23.545], [0.228, 2.654, 19.818], [2.156, 0.675, 23.964], [0.701, 8.374, 19.783], [3.908, 1.825, 23.544], [7.608, 1.46, 17.994], [9.096, 0.118, 18.525], [2.153, 5.929, 23.972], [0.405, 3.078, 21.966], [9.156, 8.368, 23.914], [2.528, 7.341, 19.196], [10.498, 1.539, 18.118], [3.674, 2.8, 19.856], [5.66, 0.675, 23.968], [5.418, 1.755, 19.397], [9.028, 5.451, 16.499], [2.017, 1.822, 20.153], [7.234, 2.695, 19.742], [8.988, 1.533, 20.147], [0.403, 5.604, 22.158], [3.903, 7.079, 23.542], [1.496, 0.514, 17.01], [9.156, 9.736, 22.435], [5.756, 5.49, 18.565], [7.158, 8.263, 19.919], [5.638, 4.212, 20.301], [9.123, 5.234, 18.424], [9.179, 9.168, 20.14], [9.153, 5.927, 23.975], [0.405, 1.822, 23.545], [5.657, 9.74, 22.439], [7.275, 4.132, 18.245], [5.655, 5.931, 23.971], [2.238, 9.562, 20.389], [7.239, 9.446, 18.344], [2.335, 4.422, 20.236], [7.408, 0.354, 22.147], [5.655, 3.117, 23.919], [9.156, 3.113, 23.927], [2.155, 9.742, 22.436], [2.152, 8.37, 23.908], [0.405, 8.33, 21.955], [7.406, 7.076, 23.544], [0.405, 0.357, 22.149], [9.155, 4.486, 22.452], [7.415, 3.076, 21.966], [5.652, 8.371, 23.914], [5.692, 6.266, 16.753], [3.906, 8.331, 21.956], [3.976, 4.162, 18.044], [1.86, 5.559, 18.518], [0.634, 9.57, 18.255], [4.397, 9.629, 17.99], [5.856, 0.497, 17.441], [0.077, 6.581, 19.042], [7.41, 8.326, 21.958], [3.905, 5.603, 22.159], [5.354, 7.15, 19.641], [3.909, 0.357, 22.152], [5.656, 4.491, 22.45], [2.157, 3.116, 23.919], [0.401, 4.095, 18.252], [9.106, 4.135, 20.243], [7.688, 6.69, 18.753], [0.404, 7.078, 23.541], [5.693, 9.579, 20.419], [3.97, 8.734, 19.7], [9.154, 0.67, 23.965], [0.591, 1.372, 15.421], [7.408, 5.603, 22.158], [2.153, 4.489, 22.448], [3.907, 3.079, 21.962], [9.226, 9.808, 16.63], [8.717, 2.9, 14.306], [7.377, 5.098, 10.353], [7.611, 7.953, 16.442], [2.943, 1.872, 17.703], [3.324, 7.752, 15.692], [0.56, 4.152, 15.583], [5.24, 2.28, 16.475], [6.993, 4.46, 15.39], [2.75, 1.317, 14.069], [6.612, 10.162, 15.803], [7.479, 6.742, 14.501], [2.005, 5.943, 16.64], [2.579, 10.029, 15.71], [8.896, 0.476, 14.837], [0.605, 9.134, 11.894], [8.129, 1.415, 12.257]]}, "structure_after_r2SCAN": {"cell_angstrom": [10.5, 10.5, 29.0], "elements": "O O O O O Si Si O Si Si Si Si O O O O O O Si O O O Si O Si Si O Si Si O O O O O O Si O O O O Si O O O O Si Si Si O O O Si Si Si O O O O O O O Si O O O Si O O Si Si O O Hf Hf O Hf Hf O Hf O O O O O Hf O O O O Hf O O Hf Hf Hf Hf Hf O Hf O O Hf Hf O O O O O O O O Hf O O Hf O Hf O O O O O Hf O O Hf O O O O O Hf O O O O Hf O Hf O O O Hf O O O Sr La O Sr Sr O Sr Sr O O O O La Sr O", "tags": "11100010101011010011110001001100010111001110101101010011110111000111000021212112221112111112212111112221211122222222222121111112212221112112122211111111111111111", "positions_angstrom": [[7.449, 0.64, 9.703], [0.972, 7.965, 9.304], [9.292, 8.646, 13.614], [3.056, 2.138, 5.147], [9.836, 2.84, 7.44], [6.588, 8.017, 8.397], [8.626, 7.196, 13.383], [6.633, 6.939, 7.193], [2.577, 8.206, 9.099], [5.746, 5.693, 6.705], [4.596, 2.284, 10.914], [9.728, 3.36, 5.886], [9.464, 9.638, 10.365], [1.876, 3.565, 10.642], [7.892, 8.933, 8.242], [1.478, 4.57, 12.904], [4.562, 0.267, 6.315], [6.863, 2.815, 7.38], [6.528, 8.024, 11.471], [9.585, 3.841, 11.81], [7.07, 3.92, 12.472], [6.312, 7.492, 9.92], [1.737, 2.535, 5.981], [1.404, 1.349, 7.057], [3.181, 6.99, 6.56], [10.469, 6.629, 9.496], [0.522, 5.616, 8.389], [4.098, 9.515, 7.181], [7.084, 0.608, 11.275], [2.671, 7.796, 13.152], [2.936, 9.624, 8.333], [5.341, 8.984, 8.07], [10.031, 4.957, 6.011], [1.516, 1.08, 11.948], [1.696, 6.51, 6.159], [1.796, 1.901, 10.605], [3.176, 8.228, 10.602], [3.424, 5.746, 11.499], [3.284, 7.019, 8.195], [5.412, 4.876, 8.066], [2.705, 4.342, 11.8], [0.659, 1.619, 9.506], [5.61, 1.258, 11.605], [1.871, 3.975, 6.749], [7.79, 7.125, 11.946], [6.883, 3.196, 5.785], [0.055, 5.105, 12.208], [3.901, 2.961, 16.698], [3.531, 8.483, 6.058], [3.096, 3.317, 15.373], [0.426, 2.668, 5.025], [3.567, 7.338, 11.939], [5.512, 3.273, 8.18], [0.095, 1.511, 8.013], [8.911, 6.618, 9.44], [6.851, 9.571, 11.75], [0.47, 6.085, 10.991], [9.795, 6.016, 13.303], [6.562, 4.777, 5.656], [3.366, 1.56, 10.16], [3.934, 3.254, 12.089], [8.643, 10.094, 9.107], [9.449, 0.382, 7.915], [4.343, 6.039, 5.98], [8.344, 2.953, 5.178], [8.374, 3.055, 12.708], [5.502, 3.076, 9.785], [5.166, 7.582, 12.216], [0.892, 5.282, 6.851], [4.426, 1.811, 5.938], [4.299, 2.592, 7.361], [5.72, 2.302, 5.09], [7.482, 1.79, 23.438], [0.314, 2.648, 19.715], [2.23, 0.647, 23.857], [0.773, 8.35, 19.686], [3.982, 1.797, 23.438], [7.701, 1.468, 17.888], [9.178, 0.113, 18.441], [2.227, 5.9, 23.865], [0.479, 3.05, 21.859], [9.23, 8.34, 23.807], [2.599, 7.333, 19.046], [10.586, 1.529, 18.015], [3.76, 2.78, 19.751], [5.734, 0.647, 23.861], [5.509, 1.739, 19.294], [9.102, 5.421, 16.395], [2.101, 1.802, 20.026], [7.327, 2.693, 19.636], [9.079, 1.518, 20.053], [0.477, 5.576, 22.051], [3.977, 7.05, 23.435], [1.59, 0.49, 16.952], [9.23, 9.708, 22.328], [5.832, 5.478, 18.476], [7.229, 8.261, 19.824], [5.718, 4.191, 20.19], [9.192, 5.232, 18.318], [9.256, 9.15, 20.038], [9.227, 5.898, 23.868], [0.479, 1.793, 23.438], [5.731, 9.712, 22.332], [7.348, 4.13, 18.131], [5.729, 5.903, 23.864], [2.313, 9.531, 20.281], [7.305, 9.477, 18.271], [2.404, 4.395, 20.123], [7.482, 0.325, 22.04], [5.729, 3.089, 23.812], [9.23, 3.085, 23.82], [2.229, 9.714, 22.329], [2.226, 8.342, 23.801], [0.479, 8.302, 21.848], [7.48, 7.048, 23.437], [0.479, 0.329, 22.042], [9.229, 4.458, 22.346], [7.489, 3.048, 21.859], [5.726, 8.343, 23.807], [5.729, 6.266, 16.674], [3.98, 8.302, 21.849], [4.071, 4.141, 17.936], [1.919, 5.54, 18.423], [0.697, 9.552, 18.163], [4.483, 9.594, 17.892], [5.932, 0.501, 17.374], [0.15, 6.563, 18.945], [7.484, 8.297, 21.851], [3.978, 5.575, 22.052], [5.439, 7.132, 19.557], [3.983, 0.328, 22.045], [5.73, 4.463, 22.343], [2.231, 3.088, 23.812], [0.463, 4.077, 18.146], [9.166, 4.119, 20.128], [7.761, 6.695, 18.643], [0.478, 7.05, 23.434], [5.76, 9.56, 20.316], [4.043, 8.698, 19.604], [9.228, 0.642, 23.858], [0.688, 1.341, 15.356], [7.481, 5.574, 22.051], [2.227, 4.461, 22.341], [3.981, 3.05, 21.856], [9.293, 9.777, 16.545], [8.831, 2.908, 14.245], [7.377, 5.12, 10.389], [7.624, 7.971, 16.374], [3.058, 1.848, 17.582], [3.385, 7.714, 15.684], [0.633, 4.077, 15.537], [5.349, 2.286, 16.37], [7.069, 4.46, 15.33], [2.842, 1.258, 14.032], [6.674, 10.174, 15.722], [7.52, 6.759, 14.438], [2.065, 5.882, 16.546], [2.642, 9.989, 15.64], [8.969, 0.476, 14.788], [0.649, 9.144, 11.882], [8.165, 1.451, 12.189]]}, "run_times": ["melt and quench of 2 cells with the learned potential PET-MAD, 64 runs (161 atoms): 2,054 to 5,359 s each on 4 vCPUs (AMD EPYC, Intel Xeon).", "r²SCAN relaxation, 128 runs (161 atoms): 134 to 1,491 s each on 16 vCPUs (AMD EPYC, Intel Xeon).", "HSE06 single point, 4 runs (161 atoms): 350 to 534 s each on 16 vCPUs (AMD EPYC)."]}